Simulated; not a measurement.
{"formula": "Ba2SrTeO6", "space_group": "R-3", "property": "point defect", "of": {"defect": "V on Te's site"}, "method": {"name": "r²SCAN supercell at one k-point, searched from several starting structures in PBEsol, relaxed in VASP, given its energies by single points in our DFT code, corrected for its size, and set against HSE06's band edges", "program": "VASP 6.6.1 for the supercells' structures, with our DFT code for their energies, our DFT code for the band edges and the permittivity, and pydefect 0.10.1 for the correction", "known_error": "Twenty-nine levels of Ti to Cu, nearly all in tetrahedral semiconductors, were 0.2 eV from measured ones on average, but both in gaps of over 3.5 eV were 0.8 too high; formation energies were 0.5 eV off for Schottky and Frenkel pairs, nearly all in halides, and a like calculation of neutral oxygen vacancies was 0.8 eV off. All those tests but the oxygen vacancies' had VASP's energies for the supercells, and not our DFT code's. The cells weren't relaxed again in our DFT code, which would usually change the energies only slightly. A capture's relaxation and emission peak are more sensitive to that."}, "notes": ["Charges from +3 to −2 were calculated, in a supercell of 60 atoms whose images lie 10.4 Å apart. There, at one mean-value k-point, away from Γ, VASP relaxed 25 defect structures with PBEsol, and then, with r²SCAN, the best at each charge that the defect held. A relaxation stops, often at its first step in the second functional, once it is predicted to gain under 4 meV more in the first or 8 meV in the second, and that gain is counted. One that runs out of steps may have up to 50 meV left. The size correction (after Kumagai and Oba) uses a static permittivity of 15.0 to 19.5 by axis.", "Where V has a partly filled d or f shell, its levels are less sure, since r²SCAN misplaces such a shell.", "This V has no valence electron left to give once the defect's charge is −1, so at +1 the further holes are on the host's atoms. Only the nearest neighbours are listed, so longer bonds may be left out. HSE06 often makes so wide a gap too narrow, by a few tenths of an eV or, in the widest, by over 2 eV, so levels may lie further from one edge or both than is given, and one just inside the true gap may be missed. The edges' error also passes into the formation energies of charged states, and of those with a shallow or localised carrier.", "The remaining notes are on the crystal's structure and ground state.", "The gap in r²SCAN is typically 20 to 30% too narrow, by our tests."], "caution": "Some of these results are doubtful; see the notes after them.", "values": {"host_band_gap_eV": 5.28, "stable_charges": [1, -1, -2], "further_charges_may_be_stable": true, "transition_levels": [{"charges": "+1/-1", "above_valence_band_eV": 1.76, "below_conduction_band_eV": 3.52}, {"charges": "-1/-2", "above_valence_band_eV": 4.04, "below_conduction_band_eV": 1.24}], "formation_energy_with_fermi_level_at_valence_band_top_eV": {"+1": 0.2, "0": 2.14, "-1": 3.72, "-2": 7.75}, "formation_energy_with_fermi_level_in_mid_gap_eV": 1.08, "growth_for_these_energies": {"favours_the_defect": "most", "chemical_potentials_from_elements_at_0_K_eV": {"V": -9.42, "Te": -5.33}, "in_equilibrium_with": ["O₂ gas at 1000 K and 1 bar", "solid BaO from the Materials Project", "solid SrO from the Materials Project", "solid Ba₃V₂O₈ from the Materials Project"]}, "unpaired_electrons": {"+1": 0, "-1": 0, "-2": 1}, "capture_of_a_carrier": {"charge_before": 0, "captures": "electron", "zero_phonon_line_eV": 3.7, "relaxation_energy_eV": 1.67, "mean_phonon_energy_meV": 54, "huang_rhys_factor": null, "classical_barrier_to_nonradiative_capture_eV": null, "emission_peak_if_radiative_eV": 2.03, "emission_width_at_300_K_eV": 0.8}}, "structure": {"cell": {"a": 6.113, "c": 14.745}, "sites": [["Ba", "6c", 0, 0, 0.2516], ["Sr", "3a", 0, 0, 0], ["Te", "3b", 0, 0, 0.5], ["O", "18f", 0.0399, 0.4721, 0.2422]], "relaxed_in": "r²SCAN", "starting_structure": "a calculated one from the Materials Project"}, "ground_state": {"method": "r²SCAN", "program": "our DFT code", "energy_above_hull_meV_per_atom": 0, "magnetic_order": "none"}, "notes_on_the_results": {"notes": ["Aligned by the mean electrostatic potential, HSE06's valence-band top lies 0.80 eV below r²SCAN's, and its conduction-band bottom 0.24 eV above r²SCAN's, whose gap is 4.24 eV with the supercell's settings. These values leave out spin–orbit coupling, which hardly changes the ground state's gap. Unless it is said below, a deep level stays put while those edges move, so its depth changes by that edge's shift.", "The formation energies and levels are from single points in our DFT code with r²SCAN, at the same k-point, on the structures that VASP relaxed: the perfect cell's and the defect's at charges of +3, +2, +1, 0, −1 and −2. The elements' energies are our DFT code's too, as the chemical potentials are. The structures, the spins, the orbitals that decide which states count and the relaxation that follows a capture are VASP's. So are r²SCAN's own gap and band edges above, and the energy by which the perfect crystal traps a carrier, which therefore compares only roughly with the energies here.", "The level (+1/−1) takes more than one electron at once (negative U), and there the charge 0 lies 0.19 eV higher.", "At a charge of −1, it has 6 O at 1.91 Å, where Te had 6 O at 1.93 Å. At a charge of −2, with one unpaired electron and 94% of the atoms' spin on one V, it has 6 O at 1.95 to 1.98 Å, where Te had 6 O at 1.93 Å. At a charge of +1, it has 5 O at 1.75 to 2.11 Å, where Te had 6 O at 1.93 Å (of which 1 O is now 2.14 Å away), and lies 0.3 Å off the site, and 2 O atoms have moved 0.6 to 0.8 Å off their sites, and two O have formed a bond of 1.48 Å. At a charge of +2, with one unpaired electron and 80% of the atoms' spin on three O, it has 4 O at 1.72 to 1.85 Å, where Te had 6 O at 1.93 Å (of which 2 O are now 2.15 Å away), and lies 0.3 Å off the site, and 2 O atoms have moved 0.7 to 0.9 Å off their sites, and two O have formed a bond of 1.39 Å.", "At a charge of 0 the defect can capture an electron from the conduction-band bottom, which frees 3.70 eV. The atoms then move, by 4.7 amu^½ Å in mass-weighted distance, and give 1.67 eV to phonons, so the emission peaks at 2.03 eV. Of that relaxation, 0.40 eV is the correction for the cell's size, mostly for the ions' polarisation beyond it. The motion and its forces are only those within the cell. By the forces that set off that motion, the phonons' mean energy is 54 meV. That makes the band 0.71 eV wide at half its height in the cold, and 0.80 eV at 300 K. The classical barrier to capture and the Huang–Rhys factor are too sensitive to the small forces that were left on the initial structure to be given. Any error in HSE06's gap passes into these energies. This capture is at the level (0/−1), 1.58 eV above the valence-band top and 3.70 eV below the conduction-band bottom. That isn't among the levels above, since the state at a charge of 0 misses being stable by 0.19 eV where it comes nearest. In that state, with one unpaired electron and 90% of the atoms' spin on two O, it has 6 O at 1.78 to 2.03 Å, where Te had 6 O at 1.93 Å. Stiff modes rule the phonons' mean energy, so a Huang–Rhys factor made from it would be a lower bound. This isn't the light of a transition within V's own d or f shells, which wasn't calculated. The electron is taken from its band's edge, though by this method it first traps itself in this crystal, by 0.79 eV, which would lower the zero-phonon line by as much. In our tests in GaN, this method's emission peaks were 0.15 to 0.9 eV too low.", "At a charge of +2 the last hole lies on the host, is repelled by the defect, and is bound by less than the valence-band top moves from r²SCAN to HSE06, so that charge isn't counted. Whether a charge more positive than +1 is stable isn't known, since that turns on an energy that this method can't give.", "These numbers aren't settled, and are only for information. With the Fermi level at the valence-band top, the formation energy came out at 0.94 eV at a charge of +3 and −0.52 eV at +2. Counted from the valence-band top, the runs put the level (+2/+1) at 0.72 eV.", "O₂ is taken as no richer than at 1000 K and 1 bar, and all else is at 0 K. With the Fermi level less than 1.56 eV below the conduction-band bottom its energy is below zero, so it would form until it had pushed the Fermi level back."]}, "run_times": {"this_property": ["Our DFT code, r²SCAN single point, 8 runs: from 6 s (10 atoms, 4×4×4 k-mesh) to 40 s (60 atoms, 1 k-point, charged cell) on 4 vCPUs, summing to 3.5 min.", "Our DFT code, HSE06 single point with band energies (10 atoms, 3×3×3 k-mesh, bands at 4 k-points): 30 s on 16 vCPUs (AMD EPYC).", "Our DFT code, r²SCAN single point with band energies (10 atoms, 5×5×5 k-mesh, bands at 4 k-points): 7 s on 4 vCPUs (AMD EPYC).", "Our DFT code, r²SCAN DFPT Γ-point phonons, permittivity and Born charges with their ground state (10 atoms, 4×4×4 k-mesh, further k-points of its own for the field's response): 24 s on 16 vCPUs (AMD EPYC).", "pydefect, finite-size charge corrections, 29 runs: 2 to 3 s each on 4 vCPUs, summing to 74 s.", "Its runs, timed or not, include those on the perfect crystal, and any on an element, but not those behind its hull of competing phases."]}}